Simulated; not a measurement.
{"formula": "ScSiTe3", "space_group": "P-31m", "property": "lattice thermal conductivity", "of": {"temperature_K": 300}, "method": {"name": "the phonons' Boltzmann equation with three-phonon, four-phonon and isotope scattering, and wave-like tunnelling between branches, on forces from r²SCAN+rVV10", "program": "The DFT code, phono3py 4.13 and FourPhonon 1.3, with our own scripts for the force constants", "known_error": "In our test of r²SCAN+rVV10 near 300 K on 14 crystals of layers or chains, and none of molecules, it was typically a factor of 1.4 from the measured value, and mostly too high."}, "notes": ["The crystal is taken as perfectly ordered, and any mixing of its elements on one kind of site, as in a solid solution, would usually lower the conductivity, and greatly if their masses differ widely.", "The conductivity is a mean over directions, for the perfect lattice as it is at 0 K, whether or not that survives to this temperature.", "The force constants were fitted to the forces in 96 randomly displaced supercells, with Born charges found by perturbation theory with r²SCAN.", "Across weak bonds the value is the least sure: in three layered crystals, other random supercells moved it by 11 to 24%, and the ratio of the best direction to the worst by up to 37%.", "The strongest bonds set the cubic forces' share, which says little of a loosely held atom.", "The carriers' medians are weighted by the heat that each mode carries, and that of the free path needn't be the product of the other two. These medians follow whichever modes still carry the heat, so more scattering can raise them.", "The carriers' speed along a direction is only its part that way, and the figures that name no direction are of the mean.", "Branches are counted from the lowest at each wavevector.", "The phonons' mesh has 1,089 wavevectors, and a listed mode's share of the heat is that of all its equivalent wavevectors together. The modes nearest Γ also stand for the longer waves that the mesh misses, so their shares, and those of the lowest frequencies, depend on the mesh.", "Tunnelling between branches is in the conductivity, and is left out of the shares of the heat and of the medians.", "The grains' walls are taken to scatter every phonon. The values by axis within one grain have the bulk crystal's tunnelling.", "Wavevectors q are in the reciprocal axes of the conventional cell.", "The values leave out spin–orbit coupling.", "The remaining notes are on the crystal's structure and ground state.", "Without spin–orbit coupling, a narrow gap in r²SCAN+rVV10 of a compound of Sb, Te, Hg or Tl can be too wide as well as too narrow.", "With spin–orbit coupling a gap in r²SCAN+rVV10 is usually too narrow, so it needn't be nearer the real one than the gap without."], "caution": "Some of these results are doubtful; see the notes after them.", "values": {"conductivity_W_per_m_K": 4.8, "conductivity_by_axis_W_per_m_K": {"a": 6.6, "b": 6.6, "c": 1.3}, "isotopically_pure_conductivity_W_per_m_K": 4.9, "conductivity_in_100_nm_grains_W_per_m_K": 2.8, "conductivity_by_axis_within_one_100_nm_grain_W_per_m_K": {"a": 3.8, "b": 3.8, "c": 0.74}, "frequency_below_which_heat_is_carried_in_100_nm_grains_cm-1": {"50%": 44, "90%": 81}, "percent_of_heat_by_the_lowest_three_branches_in_100_nm_grains": 71, "lattice_thermal_diffusivity_mm2_per_s": 3.8, "isochoric_heat_capacity_MJ_per_m3_K": 1.26, "heat_carriers": {"median_free_path_nm": 65, "median_speed_km_per_s": 1.9, "median_lifetime_ps": 29, "percent_of_heat_capacity_that_carries_half_the_heat": 1.9}, "heat_carriers_along_the_best_direction": {"median_speed_km_per_s": 1.7, "median_lifetime_ps": 28, "percent_of_heat_capacity_that_carries_half_the_heat": 1.2}, "heat_carriers_along_the_worst_direction": {"median_speed_km_per_s": 1.0, "median_lifetime_ps": 44, "percent_of_heat_capacity_that_carries_half_the_heat": 0.38}, "frequency_below_which_heat_is_carried_cm-1": {"50%": 38, "90%": 70}, "percent_of_heat_by_frequency_cm-1": {"0 to 20": 16, "20 to 30": 19, "30 to 40": 19, "40 to 50": 18, "50 to 60": 9, "60 to 70": 8, "70 to 80": 4, "80 to 90": 1, "over 90": 5}, "percent_of_heat_by_branch": {"1": 21, "2": 27, "3": 33, "4": 6, "5": 3, "6": 1, "7 to 30": 9}, "modes_that_carry_the_most_heat": [{"branch": 3, "at": "q = (1/11, 0, 0)", "equivalent_wavevectors": 6, "frequency_cm-1": 20, "speed_km_per_s": 3.9, "lifetime_ps": 110, "percent_of_heat": 4.6}, {"branch": 3, "at": "q = (1/11, 0, 1/9)", "equivalent_wavevectors": 12, "frequency_cm-1": 22, "speed_km_per_s": 3.5, "lifetime_ps": 65, "percent_of_heat": 4.2}, {"branch": 2, "at": "q = (1/11, 0, 1/9)", "equivalent_wavevectors": 12, "frequency_cm-1": 14, "speed_km_per_s": 2.3, "lifetime_ps": 100, "percent_of_heat": 2.8}, {"branch": 2, "at": "q = (1/11, 0, 0)", "equivalent_wavevectors": 6, "frequency_cm-1": 12, "speed_km_per_s": 2.5, "lifetime_ps": 120, "percent_of_heat": 2.1}, {"branch": 1, "at": "q = (1/11, 0, 1/9)", "equivalent_wavevectors": 12, "frequency_cm-1": 13, "speed_km_per_s": 1.8, "lifetime_ps": 110, "percent_of_heat": 1.8}, {"branch": 3, "at": "q = (2/11, 0, 1/9)", "equivalent_wavevectors": 12, "frequency_cm-1": 39, "speed_km_per_s": 3.3, "lifetime_ps": 35, "percent_of_heat": 1.5}, {"branch": 3, "at": "q = (1/11, 1/11, 0)", "equivalent_wavevectors": 6, "frequency_cm-1": 34, "speed_km_per_s": 3.7, "lifetime_ps": 44, "percent_of_heat": 1.3}, {"branch": 3, "at": "q = (1/11, 1/11, 1/9)", "equivalent_wavevectors": 6, "frequency_cm-1": 34, "speed_km_per_s": 3.5, "lifetime_ps": 49, "percent_of_heat": 1.3}], "heat_capacity_weighted_anharmonic_linewidth_percent_of_frequency": 0.97, "cubic_forces_at_classical_thermal_displacements_percent_of_harmonic": 18, "four_phonon_percent_of_heat_carrying_phonons_scattering": 7, "tunnelling_percent_of_conductivity": 2}, "structure": {"cell": {"a": 7.023, "c": 7.161}, "sites": [["Sc", "2c", "1/3", "2/3", 0], ["Si", "2e", 0, 0, 0.1596], ["Te", "6k", 0.3433, 0, 0.2591]], "relaxed_in": "r²SCAN+rVV10", "starting_structure": "a guess, made by putting other elements into another crystal's structure, and relaxing or resizing it with learned potentials"}, "ground_state": {"method": "r²SCAN+rVV10", "program": "dft", "energy_above_hull_meV_per_atom": 0, "magnetic_order": "none"}, "notes_on_the_results": {"notes": ["The conductivity would be 8% higher without four-phonon scattering, and 5% lower in the relaxation-time approximation.", "Our own correction for the longest sound waves, which phono3py's mesh samples poorly, gives 8% of the conductivity.", "By the fitted force constants, the lowest optical mode at Γ is 58 cm⁻¹, moving the atoms mostly perpendicular to c, with 87% of its kinetic energy on Te and 13% on Sc; and the lowest mode of the waves that double the cell, at A, is 21 cm⁻¹, moving the atoms mostly perpendicular to c, with 84% of its kinetic energy on Te and 10% on Sc. Under 40 cm⁻¹ the fit can be off by tens of cm⁻¹, and can hide a weak instability.", "A separate calculation of its harmonic spectrum, by frozen waves, found no imaginary mode at its own wavevectors."]}, "run_times": {"this_property": ["Drawing of randomly displaced supercells: 2 s on 4 vCPUs (AMD EPYC).", "r²SCAN+rVV10 single point, 100 runs: from 8 s (30 atoms, 9 k-points) to 25 s (50 atoms, 12 k-points) on 16 vCPUs, summing to 25 min.", "r²SCAN DFPT permittivity and Born charges with their ground state (10 atoms, 81 k-points, further k-points of its own for the field's response): 32 s on 16 vCPUs (AMD EPYC).", "phono3py and FourPhonon, phonon Boltzmann transport with three-phonon scattering and randomly sampled four-phonon processes, after a fit of force constants to given forces (10 atoms, 1,089 three-phonon q-points): 4.7 min on 16 vCPUs (AMD EPYC).", "Together these used 8.1 vCPU-hours."]}}